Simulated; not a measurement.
{"formula": "GaPoBr", "space_group": "P2_1/c", "property": "point defect", "of": {"defect": "interstitial Po"}, "method": {"name": "DD-RSH-CAM supercell at one k-point, with the atoms held where r²SCAN+rVV10 left them after a search in PBEsol, and corrected for its size", "program": "VASP 6.6.1, with our DFT code for the band gap and the permittivities, and pydefect 0.10.1 for the correction", "known_error": "This sort of defect wasn't checked systematically, but donors' levels deeper than 0.1 eV were 0.4 eV from measured ones on average, and anion vacancies' 0.2 eV."}, "notes": ["Charges from +2 to −2 were calculated, in a supercell of 48 atoms whose images lie 11.0 Å apart. There, at one mean-value k-point, away from Γ, VASP relaxed 22 defect structures with PBEsol, and then, with r²SCAN+rVV10, the best at each charge that the defect held. A relaxation stops, often at its first step in the second functional, once it is predicted to gain under 4 meV more in the first or 8 meV in the second, and that gain is counted. One that runs out of steps may have up to 50 meV left. The size correction (after Kumagai and Oba) uses a static permittivity of 6.0 to 12.3 by axis.", "Only its likeliest places were calculated, so a lower one may have been missed. Only the nearest neighbours are listed, so longer bonds may be left out.", "The remaining notes are on the crystal's structure and ground state.", "Nearly all the compounds of Po from which the hull is built are copies of like elements' compounds, so a missing competing phase is likelier than usual.", "Without spin–orbit coupling, the gap in r²SCAN+rVV10 of a compound of Pb, Bi or Po can be far wider than the real one, as it is in PbTe and Bi₂Te₃.", "With spin–orbit coupling a gap in r²SCAN+rVV10 is usually too narrow, so it needn't be nearer the real one than the gap without."], "caution": "Some of these results are doubtful; see the notes after them.", "values": {"host_band_gap_eV": 2.64, "stable_charges": [2, 0, -2], "further_charges_may_be_stable": true, "transition_levels": [{"charges": "+2/0", "above_valence_band_eV": 1.08, "below_conduction_band_eV": 1.56}, {"charges": "0/-2", "above_valence_band_eV": 2.11, "below_conduction_band_eV": 0.53}]}, "structure": {"cell": {"a": 7.424, "b": 7.317, "c": 8.154, "beta": 117.71}, "sites": [["Ga", "4e", 0.0341, 0.1999, 0.3983], ["Po", "4e", 0.2063, 0.6379, 0.9322], ["Br", "4e", 0.3195, 0.1153, 0.0833]], "relaxed_in": "r²SCAN+rVV10", "starting_structure": "a guess, made by putting other elements into another crystal's structure, with its cell estimated from like compounds, by learned potentials and a fit to DFT's volumes"}, "ground_state": {"method": "r²SCAN+rVV10", "program": "our DFT code", "energy_above_hull_meV_per_atom": 20, "magnetic_order": "none"}, "notes_on_the_results": {"notes": ["VASP then ran DD-RSH-CAM on five of the defect's structures and on the perfect cell, with the atoms held. Those are the states that were stable in r²SCAN or might become so, and the hybrid hasn't tested any other charge. The valence-band top is the perfect cell's highest level, moved by r²SCAN's step from its k-point to the true top, and the gap of 2.6 eV is DD-RSH-CAM's by our DFT code. These values leave out spin–orbit coupling, which narrows the ground state's gap by 0.56 eV. DD-RSH-CAM's share of exact exchange falls from 100% at short range to 15% at long range, which is the inverse of the crystal's electronic permittivity, and is half way between at 0.4 Å.", "As the Fermi level rises through the gap, the defect's charge goes from +2 to 0, then −2. (+2/0) lies 1.08 eV above the valence-band top and 1.56 eV below the conduction-band bottom. It takes more than one electron at once, but there the charge +1 lies 0.08 eV higher, so near that a negative U isn't shown. (0/−2) lies 2.11 eV above the valence-band top and 0.53 eV below the conduction-band bottom. It takes more than one electron at once, but there the charge −1 lies 0.01 eV higher, so near that a negative U isn't shown.", "Counting from the valence-band top, the study from r²SCAN+rVV10's energies, in HSE06's gap of 2.2 eV, has (+2/0) at 0.81 eV; (0/−1) at 1.80 eV; (−1/−2) at 1.81 eV. That puts (+2/0) 1.39 eV, (0/−1) 0.40 eV and (−1/−2) 0.38 eV below HSE06's conduction-band bottom.", "At a charge of −2, it has 2 Ga at 2.69 to 2.75 Å, and 2 Br atoms have moved 1.2 to 1.4 Å away from it. At a charge of 0, it has 1 Ga at 2.59 Å and 1 Br at 2.66 Å, and one Br atom has moved 1.4 Å away from it. At a charge of +2, it has 1 Ga at 2.65 Å, 2 Po at 2.93 to 2.96 Å and 1 Br at 3.17 Å, and one Ga atom has moved 1.6 Å away from it.", "At a charge of +2 and −2 at least one starting structure didn't settle, or rearranged the whole cell, and is left out. Not every starting structure settled in the search for a distortion that traps a hole at a charge of −2, so a lower state at a charge of −1 may have been missed.", "The remaining notes are on the crystal's structure and ground state.", "The crystal lies 20 meV per atom above another structure of this formula, one built by analogy with a form of GaTeCl, in space group Pnnm."]}, "run_times": {"this_property": ["Our DFT code, r²SCAN DFPT permittivity and Born charges with their ground state (12 atoms, 36 k-points, 360-point k-mesh for the field's response in a reduced basis): 19 min on 16 vCPUs (Intel Xeon).", "Our DFT code, RPA@r²SCAN dielectric matrix at one q-point with its ground state (12 atoms, 2 k-points, 1,636 empty bands, 150 eV screening cutoff): 82 s on 16 vCPUs (Intel Xeon).", "Our DFT code, DD-RSH-CAM single point (12 atoms, 30 k-points): 2.7 min on 16 vCPUs (Intel Xeon).", "Our DFT code, DD-RSH-CAM's screened stand-in single point with band energies (12 atoms, 30 k-points, bands at 2 k-points): 3.8 min on 16 vCPUs (Intel Xeon).", "Our DFT code, r²SCAN single point (12 atoms, 30 k-points): 18 s on 4 vCPUs (Intel Xeon).", "Our DFT code, r²SCAN single point (12 atoms, 5×5×5 k-mesh): 14 s on 16 vCPUs (Intel Xeon).", "Our DFT code, r²SCAN single point with band energies (12 atoms, 30 k-points, bands at 85 k-points): 25 s on 16 vCPUs (Intel Xeon).", "Our DFT code, r²SCAN single point with band energies, 3 runs (12 atoms): from 23 s (30 k-points, bands at 10 k-points) to 44 s (48 k-points, bands at 4 k-points) on 4 vCPUs (Intel Xeon), summing to 1.7 min.", "Our DFT code, HSE06 single point with band energies (12 atoms, 30 k-points, bands at 2 k-points): 3.3 min on 16 vCPUs (Intel Xeon).", "Our DFT code, r²SCAN DFPT Γ-point phonons, permittivity and Born charges with their ground state (12 atoms, 36 k-points, 360-point k-mesh for the field's response in a reduced basis): 26 min on 16 vCPUs (Intel Xeon).", "pydefect, finite-size charge corrections, 29 runs: 2 to 4 s each on 4 vCPUs, summing to 71 s.", "Its runs, timed or not, include those on the perfect crystal, and the semilocal search for the defect's structures."]}}